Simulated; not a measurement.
{"formula": "Ba2CaF6", "space_group": "Immm", "property": "point defect", "of": {"defect": "La on Ca's site"}, "method": {"name": "r²SCAN supercell at one k-point, searched from several starting structures in PBEsol, corrected for its size, and set against HSE06's band edges", "program": "VASP 6.6.1, with our DFT code for the band edges and the permittivity, and pydefect 0.10.1 for the correction"}, "notes": ["Charges from +1 to −3 were calculated, in a supercell of 72 atoms whose images lie 10.3 Å apart. There, at one mean-value k-point, away from Γ, VASP relaxed 23 defect structures with PBEsol, and then, with r²SCAN, the best at each charge that the defect held. A relaxation stops, often at its first step in the second functional, once it is predicted to gain under 4 meV more in the first or 8 meV in the second, and that gain is counted. One that runs out of steps may have up to 50 meV left. The size correction (after Kumagai and Oba) uses a static permittivity of 7.6 to 11.1 by axis.", "The remaining notes are on the crystal's structure and ground state.", "The gap of a halide in r²SCAN is typically 25 to 35% too narrow, by our tests."], "caution": "Some of these results are doubtful; see the notes after them.", "structure": {"cell": {"a": 4.219, "b": 5.993, "c": 12.493}, "sites": [["Ba", "4i", 0, 0, 0.3368], ["Ca", "2a", 0, 0, 0], ["F", "4h", 0, 0.278, 0.5], ["F", "8l", 0, 0.2347, 0.1536]], "relaxed_in": "r²SCAN", "starting_structure": "a calculated one from the Alexandria database"}, "values": {"host_band_gap_eV": 8.66, "stable_charges": [1, 0], "further_charges_may_be_stable": true, "transition_levels": [{"charges": "+1/0", "above_valence_band_eV": null, "below_conduction_band_eV": null}], "formation_energy_with_fermi_level_at_valence_band_top_eV": {"+1": -7.3, "0": null}, "formation_energy_with_fermi_level_in_mid_gap_eV": -2.97, "growth_for_these_energies": {"favours_the_defect": "most", "chemical_potentials_from_elements_at_0_K_eV": {"La": 0.0, "Ca": -0.63}, "in_equilibrium_with": ["the phases into which the crystal would decompose, in its place", "elemental La", "solid BaF₂ from the Materials Project", "solid CaF₂ from the Materials Project", "solid Ba₄La₃F₁₇ (structure by analogy)"]}, "unpaired_electrons": {"+1": 0, "0": 1}}, "ground_state": {"method": "r²SCAN", "program": "our DFT code", "energy_above_hull_meV_per_atom": 43, "magnetic_order": "none"}, "notes_on_the_results": {"notes": ["Aligned by the mean electrostatic potential, HSE06's valence-band top lies 1.02 eV below r²SCAN's, and its conduction-band bottom 0.39 eV above r²SCAN's, whose gap is 7.25 eV with the supercell's settings. Unless it is said below, a deep level stays put while those edges move, so its depth changes by that edge's shift.", "At a charge of +1, it has 8 F at 2.43 Å, where Ca had 8 F at 2.38 to 2.49 Å. At a charge of 0, with one unpaired electron and 43% of the atoms' spin on one La, it has 8 F at 2.43 to 2.51 Å, where Ca had 8 F at 2.38 to 2.49 Å. At a charge of −1, with two unpaired electrons and 36% of the atoms' spin on one La, it has 8 F at 2.50 to 2.55 Å, where Ca had 8 F at 2.38 to 2.49 Å. At a charge of −2, with one unpaired electron, it has 8 F at 2.44 to 2.51 Å, where Ca had 8 F at 2.38 to 2.49 Å.", "These energies put the crystal 43 meV per atom above its competing phases of other formulas, so it is taken as level with them, which narrows the chemical potentials' range or fixes them.", "The following capture's numbers are only for information, and aren't settled, since the energy of one of its two charges isn't. At a charge of 0 the defect can capture a hole from the valence-band top, which frees 7.62 eV. The atoms then move, by 3.9 amu^½ Å in mass-weighted distance, and give 1.55 eV to phonons, so the emission peaks at 6.06 eV. Of that relaxation, 0.52 eV is the correction for the cell's size, mostly for the ions' polarisation beyond it. The motion and its forces are only those within the cell. By the forces that set off that motion, the phonons' mean energy is 35 meV, and so the Huang–Rhys factor is 44. That makes the band 0.55 eV wide at half its height in the cold, and 0.72 eV at 300 K. The two states' parabolas cross 5.9 eV up, which is the classical barrier to capture without light. Any error in HSE06's gap passes into these energies.", "Where La has a partly filled d or f shell, its levels are less sure, since r²SCAN misplaces such a shell. The spin isn't settled, since with no unpaired electrons the charge of −1 lies only about 0.05 eV higher than with two; and with three unpaired electrons the charge of −2 lies only about 0.12 eV higher than with one.", "At a charge of 0 the electron settles on La, whose empty 4f levels r²SCAN puts too low, so that charge's energy and levels aren't settled. At a charge of −1 the electron settles on La, whose empty 4f levels r²SCAN puts too low, so that charge's energy and levels aren't settled. At a charge of −2, but for the move of the conduction-band bottom to HSE06's, electrons are bound hardly more deeply than in the perfect crystal, if at all, and may lie on the host. So that charge isn't counted. Whether a charge more negative than 0 is stable isn't known, since that turns on an energy that this method can't give.", "These numbers aren't settled, and are only for information. With the Fermi level at the valence-band top, the formation energy came out at 0.32 eV at a charge of 0, 8.64 eV at −1, 16.97 eV at −2 and 25.71 eV at −3. Counted from the valence-band top, the runs put the level (+1/0) at 7.62 eV, the level (0/−1) at 8.31 eV and the level (−1/−2) at 8.33 eV.", "F₂ is taken as no richer than at 1000 K and 1 bar, and all else is at 0 K. With the Fermi level less than 7.30 eV above the valence-band top its energy is below zero, so it would form until it had pushed the Fermi level back.", "Each charge's spin was chosen at a k-point that splits degenerate levels, and in PBEsol unless another came close there, so a higher one may be the true one. This La has its usual valence at a charge of +1, so at −2 the last electrons may be trapped on the host's atoms beside it. Only the nearest neighbours are listed, so longer bonds may be left out. HSE06 often makes so wide a gap too narrow, by a few tenths of an eV or, in the widest, by over 2 eV, so levels may lie further from one edge or both than is given, and one just inside the true gap may be missed. The edges' error also passes into the formation energies of charged states, and of those with a shallow or localised carrier."], "on_the_method": {"known_error": "Twenty donors' levels were 0.15 eV from measured ones on average, but the seven deeper than 0.1 eV were 0.4 off and the worst 1.4; formation energies were 0.5 eV off for Schottky and Frenkel pairs, nearly all in halides, and a like calculation of neutral oxygen vacancies was 0.8 eV off."}}, "run_times": {"this_property": ["Our DFT code, r²SCAN single point (9 atoms, 64 k-points): 6 s on 4 vCPUs (Intel Xeon).", "Our DFT code, HSE06 single point with band energies (9 atoms, 48 k-points, bands at 5 k-points): 29 s on 16 vCPUs (AMD EPYC).", "Our DFT code, r²SCAN single point with band energies (9 atoms, 135 k-points, bands at 4 k-points): 9 s on 4 vCPUs (Intel Xeon).", "Our DFT code, r²SCAN DFPT Γ-point phonons, permittivity and Born charges with their ground state (9 atoms, 64 k-points, further k-points of its own for the field's response): 17 s on 16 vCPUs (AMD EPYC).", "pydefect, finite-size charge corrections, 28 runs: 2 to 3 s each on 4 vCPUs, summing to 61 s.", "Its runs, timed or not, include those on the perfect crystal, and any on an element, but not those behind its hull of competing phases."]}}